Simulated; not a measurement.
{"formula": "Zr2CoNi", "space_group": "P2_1/m", "property": "magnetic ordering temperature, exchange couplings and magnons", "method": {"name": "r²SCAN linear response, with a classical Monte Carlo", "program": "The DFT code and UppASD 6.0.2"}, "notes": ["The spins are turned slightly, with all the electrons free to relax, and the energy is mapped on E = −Σ J e·e over pairs of unit vectors, so a positive J favours parallel spins.", "The Curie–Weiss temperature is much rougher than an ordering temperature, and can have the wrong sign where couplings compete.", "A coupling's neighbours are the number of such pairs that an atom of its first site has, on average.", "An element's sites are numbered as they come in the structure.", "The remaining notes are on the crystal's structure and ground state.", "r²SCAN puts the magnetic metals Cr, Fe and Co too low in energy beside many of their compounds, so one that has been made can seem unstable, most of all where that element is among its competing phases.", "r²SCAN can give a metal moments that are too large, or that the real one lacks, and can choose the wrong order."], "caution": "Some of these results are doubtful; see the notes after them.", "structure": {"cell": {"a": 5.234, "b": 4.103, "c": 6.396, "beta": 107.71}, "sites": [["Zr", "2e", 0.2208, 0.25, 0.433], ["Zr", "2e", 0.2225, 0.25, 0.9291], ["Co", "2e", 0.6732, 0.25, 0.2903], ["Ni", "2e", 0.6672, 0.25, 0.7941]], "relaxed_in": "r²SCAN", "starting_structure": "a calculated one from the Alexandria database"}, "values": {"neel_temperature_K": 196, "mean_field_temperature_K": 257, "curie_weiss_temperature_K": -70, "model_keeps_the_order": true, "magnon_bandwidth_meV": 236, "fastest_magnon_speed_km_per_s": 68, "mean_spins_by_hirshfeld_partitioning_μB": {"Co": 0.84}, "chief_couplings": [{"pair": "Co–Co", "distance_Å": 4.1, "neighbours": 2, "spins": "parallel", "J_meV": 6.6}, {"pair": "Co–Co", "distance_Å": 4.15, "neighbours": 2, "spins": "opposed", "J_meV": -5.0}, {"pair": "Co–Co", "distance_Å": 4.19, "neighbours": 2, "spins": "opposed", "J_meV": -7.9}, {"pair": "Co–Co", "distance_Å": 4.19, "neighbours": 2, "spins": "opposed", "J_meV": -3.7}, {"pair": "Co–Co", "distance_Å": 5.23, "neighbours": 2, "spins": "parallel", "J_meV": -1.4}, {"pair": "Co–Co", "distance_Å": 6.4, "neighbours": 2, "spins": "parallel", "J_meV": 8.6}, {"pair": "Co–Co", "distance_Å": 7.13, "neighbours": 2, "spins": "opposed", "J_meV": -2.1}, {"pair": "Co–Co", "distance_Å": 7.16, "neighbours": 2, "spins": "opposed", "J_meV": -2.1}, {"pair": "Co–Co", "distance_Å": 7.16, "neighbours": 2, "spins": "opposed", "J_meV": -0.2}]}, "ground_state": {"method": "r²SCAN", "program": "dft", "energy_above_hull_meV_per_atom": 57, "magnetic_order": "antiferromagnetic"}, "notes_on_the_results": {"notes": ["The state that began with all its spins parallel has lost its moments, and lies 6.1 meV per spin above this order in r²SCAN, which is far less than parallel spins do in the model. So its spins don't follow the model, and none of these values can be relied on.", "In this calculation it is a metal. The moment on Zr2 (0.14 μB) counts as induced, and not as a spin. Induced moments are by Hirshfeld's partitioning. The spins of Co are given the atoms' own moments, by Hirshfeld's partitioning, since the DFT code's figure for the moment that turns with each is much smaller, or of the other sign. The magnons depend on that choice, and are rough.", "All of one atom's couplings add up to: Co +66.4 meV. In such a sum each counts as positive where it favours this order. The model fades them out between 12 and 24 Å, and each sum is of the faded ones, though the chief couplings are given whole. In the model, parallel spins lie 42 meV per spin above this order, with the structure held.", "In the model this order is stable against every small turn, so no spiral, canting or other order lies lower.", "Moments this small change their size as they turn, which the model leaves out, so the temperatures may be wrong by a factor of two or more.", "The magnons are from linear spin-wave theory without anisotropy. The long waves' speed in the slowest direction couldn't be settled. The higher magnons would be broadened by the electrons' spin flips. The model holds these small moments at a fixed size, so its magnons may be far off.", "The response is on a k-mesh of 648 points, with a smearing of 0.1 eV.", "A metal's distant couplings converge slowly. In our test on 142 metals of up to 16 atoms, by the force theorem, a k-mesh 1.5 times as fine, with the couplings faded out by 36 Å, changed the mean-field temperature by a median 1%. It changed those stiffnesses and magnon speeds that we would give as values by a median 3%, and one in ten by over 14%, and it reversed the order's stability against small turns in 9 of the metals.", "The remaining notes are on the crystal's structure and ground state.", "Another structure of this formula, one from the Materials Project in space group Amm2, lies 9 meV per atom below the crystal."]}, "run_times": {"this_property": ["r²SCAN single point (8 atoms, 120 k-points, spin-polarised, light settings): 27 s on 4 vCPUs (AMD EPYC).", "r²SCAN single point with exchange couplings (8 atoms, 648 k-points, spin-polarised): 14 min on 16 vCPUs (Intel Xeon).", "UppASD, classical Heisenberg Monte Carlo temperature scan with the model's ground state and spin waves (2 spins and 862 couplings per cell, supercells of some thousands of spins): 6.0 min on 2 vCPUs (AMD EPYC).", "Together these used 3.9 vCPU-hours."]}}